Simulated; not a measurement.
{"formula": "KCuCl3", "space_group": "P2_1/c", "property": "refractive index and optical absorption", "method": {"name": "r²SCAN+rVV10 by independent particles, moved to HSE06's gap, without excitons, local fields, phonons or spin–orbit coupling", "program": "dft", "known_error": "We have no test on magnets, and in our tests on 54 other crystals with direct gaps over 1.2 eV, it missed the refractive index measured below the gap by 3% on average."}, "notes": ["The onsets share the error of HSE06's gap. In our tests on 44 magnetic insulators of 3d metals, HSE06 missed the measured gap, mostly an edge of absorption, by 0.7 eV on average, and was usually too wide.", "Coordinates of k are in the reciprocal axes of the conventional cell.", "The remaining notes are on the crystal's structure and ground state.", "Without a U, the gap in r²SCAN+rVV10 of a compound with moments on an open d shell can be several times too narrow.", "r²SCAN+rVV10 can choose the wrong magnetic order, or give one to a crystal that really has none."], "caution": "Some of these results are doubtful; see the notes after them.", "structure": {"cell": {"a": 3.902, "b": 12.196, "c": 10.529, "beta": 76.25}, "sites": [["K", "4e", 0.4972, 0.1647, -0.0064], ["Cu", "4e", 0.222, 0.0508, 0.6361], ["Cl", "4e", -0.1476, 0.1962, 0.6767], ["Cl", "4e", 0.1, 0.4984, 0.3459], ["Cl", "4e", 0.3613, 0.0878, 0.4164]], "relaxed_in": "r²SCAN+rVV10", "starting_structure": "a calculated one from the Materials Project"}, "values": {"refractive_index_at_long_wavelengths": 1.82, "electronic_permittivity": 3.32, "refractive_index_at_589_nm": 1.92, "refractive_index_at_589_nm_by_polarisation": {"at 8° from a": 1.75, "along b": 1.82, "nearly perpendicular to the ab plane": 2.15}, "birefringence_at_long_wavelengths": 0.27, "birefringence_at_589_nm": 0.404, "abbe_number": 7.5, "onset_of_direct_absorption_at_1_per_μm_eV": 3.0, "onset_above_band_gap_eV": 0.07, "onset_of_direct_absorption_at_10_per_μm_eV": 3.01, "direct_absorption_at_589_nm_per_μm": 0, "efficiency_of_an_ideal_solar_cell_0.5_μm_thick_by_direct_absorption_percent": 3.6}, "measured": ["Measured: refractive index 1.9 (at 589 nm, greatest principal value).", "Measured: refractive index 1.78 (at 589 nm, middle principal value).", "Measured: refractive index 1.67 (at 589 nm, least principal value, grain immersion in white light).", "Measured: refractive index 1.653 (at 589 nm, least principal value)."], "ground_state": {"method": "r²SCAN+rVV10", "program": "dft", "energy_above_hull_meV_per_atom": 22, "magnetic_order": "antiferromagnetic"}, "notes_on_the_results": {"notes": ["Every transition is moved up by 1.68 eV, which makes the least direct gap 3.00 eV, as in HSE06. The band gap in HSE06 is 2.93 eV, and without phonons nothing is absorbed between the two.", "The transition across r²SCAN+rVV10's least direct gap, at a point near k = (0.29, 0, 0.39), is weak: its Kane energy 2|p|²/m is 0.13 eV, as a mean over polarisations. No transition at that point up to 3.0 eV higher has a mean Kane energy of 1 eV. But absorption is strong just above that gap, so the transition across the least direct gap doesn't describe the edge.", "The polarisations' onsets lie close together: their spread, from where one reaches 1 per μm to where all do, is 0.02 eV.", "Up to 10 eV, the mean ε₂, smoothed by 0.1 eV, has 5 peaks, of which the lowest in energy and the most prominent are 3.5 at 3.1 eV, 2.0 at 4.1 eV, 2.8 at 4.9 eV and 0.92 at 6.3 eV.", "Sunlight (AM1.5G) offers 2.3 mA/cm² above the band gap of 2.93 eV, of which a film 500 nm thick on a mirror, with no reflection at its front, absorbs 1.5 by direct transitions. With only the radiative loss of a perfect absorber with that gap, a film's efficiency would be 3.6%. That is as uncertain as the absorption near the edge.", "The shift exceeds the gap that it corrects, so the strength of the absorption near the edge is uncertain. Where that absorption is strong, the index is uncertain too, even at long wavelengths. In a magnet one shift for all transitions is crude, and those within an ion's own shell, which colour many such crystals, are missing.", "The remaining notes are on the crystal's structure and ground state.", "The crystal's relaxation moved far from the starting structure.", "The crystal lies 22 meV per atom above another structure of this formula, a measured one (COD 1528208) in space group P2_1/c too but with its atoms arranged differently."]}, "run_times": {"this_property": ["HSE06 single point with band energies (20 atoms, 20 k-points, bands at 8 k-points, spin-polarised): 83 s on 32 vCPUs (AMD EPYC).", "r²SCAN+rVV10 single point with independent-particle optics (20 atoms, 84 k-points, 42-point k-mesh for the optics, 187 bands, k·p interpolation between the k-points, spin-polarised): 98 s on 16 vCPUs (AMD EPYC).", "r²SCAN+rVV10 single point with independent-particle optics (20 atoms, 84 k-points, 1 k-point for the optics, 30 empty bands, spin-polarised): 2.0 min on 16 vCPUs (AMD EPYC).", "Together these used 1.7 vCPU-hours."]}}